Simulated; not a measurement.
{"step": "SiFI3* → SiFI2* + I*", "face": "NiSi₂(111)", "about": "Part of a network of reactions for the thermal atomic layer deposition of NiSi2 on itself. The slab was cut from the crystal at rev-vdW-DF2's lattice (a = 5.437 Å), and is 10.9 Å thick, with its lowest 50% of atoms held and Si outermost. In rev-vdW-DF2 it had the lowest surface energy of 18 endings of 9 low-index faces that aren't polar, each in its smallest cell, at chemical potentials midway between those of the film's equilibria with its two neighbouring solids. In rev-vdW-DF2's tests of this slab with Cl, CO and an adatom, a finer k-mesh than the energies' moved an energy of adsorption by up to 0.02 eV (2.5%), a wider cell (where the site was the same) by 0.009 eV (1.1%), and more held layers by 0.01 eV (1.2%), where the percentages are of those energies' mean size.", "method": "Plane-wave PAW DFT in our DFT code. rev-vdW-DF2 made the structures and vibrations, from starts that learned potentials proposed, and r²SCAN+rVV10, optB88-vdW and RPBE are single points on those structures. optB88-vdW is close kin to rev-vdW-DF2, so their agreement shows little, and RPBE has no dispersion, so it binds large fragments too weakly. A star marks what is adsorbed. Each fragment is alone in its cell on a clean face, where a film that grows is crowded and rough. Energies are electronic, with no zero-point energy unless they say so. The slab is Ni36Si72, with its lowest 54 atoms held, in a cell of 1.15 nm² by 30 Å, with a dipole correction. Its k-mesh is 2×2 shifted for structures and 3×3 shifted for energies, which are extrapolated from a Gaussian smearing of 0.2 eV. Each energy had a search for lower electronic states. rev-vdW-DF2's also tested for a magnet, and the other methods have spin only where it found one. Wavenumbers are with the slab held still, so by the reduced mass the stretch of a bond to one of its atoms is too low, by up to about half where that atom is much the lighter. Reactants and products are each at their lowest found, and apart, from runs that aren't among those timed here. For a metal complex that any cycle doses, a whole silane, H2, O2, O3 and N2O, that is only among the forms in which it lands from the gas. Free molecules and solids were relaxed in rev-vdW-DF2 too, in cells and meshes of their own, and each method has one cutoff for them and the slab. Atoms count as bonded within 1.22 times the sum of their covalent radii plus 0.1 Å, and hollows of different stacking aren't told apart.", "search": "The learned potential PET-MAD began 18 scans and 40 guesses with the bonds half made, and refined the lowest, which it also tried at 24 other places. Another learned potential climbed from 32 copies of the lowest tops. DFT tried 2 of the lowest paths, and a lower one may exist. Moves between sites and conformers are taken to be faster than the step. One calculator jumped between all these structures, which is the likely cause of any warning on its trajectory's energy.", "known_errors": ["Against 15 barriers of small molecules on Ru, Rh, Ir and NiAl, derived from measurements (three are those of functionals that match molecular beams, one of them RPBE), the mean absolute error was 0.41 eV (46% of the mean size) in rev-vdW-DF2, 0.50 (55%) in r²SCAN+rVV10, 0.35 (39%) in optB88-vdW and 0.16 (18%) in RPBE. On average rev-vdW-DF2 put the 7 from the gas 0.56 eV (77%) too low, the 5 splittings on the surface 0.29 eV (31%) too low and the 3 recombinations 0.28 eV (22%) too high. In rev-vdW-DF2, 29 differences between them of over 0.2 eV (0.87 on average) were 58% off, and 86% had the right sign. So rev-vdW-DF2 missed our pass mark (0.2 eV and 25%, with differences under 50% off and 85% right in sign). RPBE met it. Trends between faces are barely tested. No measured case had a halogen, a precursor or a large ligand, or was on Mo or a silicide.", "A random 162 steps were searched again on PET-MAD alone, about three times as hard and from another seed. In rev-vdW-DF2 its top was over 0.1 eV lower (about 14% of a typical barrier) in 24, and that much higher in 11. Only 10 of the lower ones were converged saddles that lead to the products, and those were at most 0.5 eV lower.", "As a test of the program alone, VASP made r²SCAN+rVV10 single points on the same structures for 1099 steps of smaller fragments without spin. Its barriers differed from our DFT code's by a mean 0.004 eV (0.6% of their mean size), and by at most 0.03."], "outcome": "The top is a saddle that was converged on DFT's forces, with a negative curvature along its mode. DFT relaxations from its two sides gave the structures before and after it. Those could stop at 0.05 eV/Å, so either may be a shelf and no true minimum. The saddle's mode hardly changes the reacting Si–I distance, so it's mainly another motion, such as a turn, a slide or an approach to the slab.", "top_above_the_reactants_eV": {"rev-vdW-DF2": 0.21, "r²SCAN+rVV10": 0.31, "optB88-vdW": 0.23, "RPBE": 0.39, "range": "0.18 eV, 63% of their mean size (0.10 eV without RPBE)"}, "top_above_the_free_molecule_eV": {"rev-vdW-DF2": -0.46, "r²SCAN+rVV10": -0.37, "optB88-vdW": -0.58, "RPBE": 0.73, "range": "1.31 eV, 245% of their mean size (0.21 eV without RPBE)", "signs": "differ, but only by RPBE's"}, "reaction_energy_eV": {"rev-vdW-DF2": -1.15, "r²SCAN+rVV10": -1.29, "optB88-vdW": -1.15, "RPBE": -1.1, "range": "0.19 eV, 16% of their mean size (0.14 eV without RPBE)", "signs": "agree"}, "rates": {"about": "By transition-state theory, at kT/h over the highest in free energy of the top and the two sides, with no tunnelling, diffusion or count of equivalent paths. Where two fragments meet, a constant is per site, and is to be multiplied by both coverages. The adsorbate's atoms vibrate harmonically on a rigid slab, with imaginary modes and those under 50 cm⁻¹ raised to that, which understates the entropy of what is loosely bound.", "°C": [200, 300, 400], "forward": {"rev-vdW-DF2_zero_point_change_to_the_top_eV": -0.02, "rev-vdW-DF2_prefactor_over_the_top_at_300_°C_per_s": "4.0e+12", "log10_rate_constant_per_s": {"rev-vdW-DF2": [10.5, 10.9, 11.1], "r²SCAN+rVV10": [9.5, 10.0, 10.4], "optB88-vdW": [10.3, 10.7, 11.0], "RPBE": [8.6, 9.3, 9.8], "range": [1.9, 1.6, 1.3], "range_without_RPBE": [1.0, 0.9, 0.7]}}, "backward": {"rev-vdW-DF2_zero_point_change_to_the_top_eV": -0.01, "rev-vdW-DF2_prefactor_over_the_top_at_300_°C_per_s": "3.3e+12", "log10_rate_constant_per_s": {"rev-vdW-DF2": [-2.0, 0.6, 2.4], "r²SCAN+rVV10": [-4.5, -1.5, 0.6], "optB88-vdW": [-2.1, 0.4, 2.2], "RPBE": [-3.3, -0.5, 1.4], "range": [2.5, 2.1, 1.8], "range_without_RPBE": [2.5, 2.1, 1.8]}}, "from_the_gas": {"about": "Of an ideal gas that is trapped at every collision, and then either leaves or takes this step, on 15 sites a nm².", "collisions_per_site_and_s_at_10_Pa": [3900.0, 3500.0, 3300.0], "log10_chance_per_collision": {"rev-vdW-DF2": [-0.6, -1.1, -1.5], "r²SCAN+rVV10": [-1.4, -1.9, -2.2], "optB88-vdW": [-0.1, -0.3, -0.7], "RPBE": [-13.1, -11.5, -10.4], "range": [13.0, 11.2, 9.7], "range_without_RPBE": [1.3, 1.6, 1.5]}}}, "in_rev-vdW-DF2": {"apart": {"SiFI3*": "no bond to the slab", "SiFI2*": "Si to 1 Si", "I*": "I to 1 Si"}, "along_the_path": {"before": {"eV_against_the_top_on_the_structures_mesh": -0.23, "parting_Si2–I5_Å": 2.45, "bonded": "no bond to the slab"}, "top": {"eV_against_the_top_on_the_structures_mesh": 0.0, "parting_Si2–I5_Å": 2.49, "bonded": "no bond to the slab"}, "after": {"eV_against_the_top_on_the_structures_mesh": -1.31, "parting_Si2–I5_Å": 4.37, "bonded": "Si to 1 Si; I to 1 Si"}}, "at_the_top": {"bonds_to_the_slab_Å": "none, and the nearest contact is 3.17 Å", "own_bonds_Å": {"F1–Si2": 1.62, "Si2–I3": 2.49, "Si2–I4": 2.49, "Si2–I5": 2.49}, "bader_charge_e": -0.1, "bader_charges_e": {"F1": -0.86, "Si2": 1.89, "I3": -0.38, "I4": -0.38, "I5": -0.38}, "work_function_eV": {"clean": 4.74, "with_it": 5.12}, "largest_move_of_a_slab_atom_Å": 0.16, "wavenumbers_cm-1": "92i 19 21 22 41 41 56 59 60 164 195 196 372 372 796", "structure_Å": "F1 0.00 0.00 4.95; Si2 0.00 0.00 3.33; I3 -2.14 -1.24 2.98; I4 2.14 -1.23 2.97; I5 0.00 2.47 2.98"}}, "notes": ["SiFI3* is taken as it lands from the gas, with no full bond from its Si to the slab. A form with one may be much lower, and may be the one in which it lands on another face.", "In RPBE the reactant lies above the free molecule at this structure, so that method's rates here mean little."], "run_times": ["a search for a fragment's poses with the learned potential PET-MAD (113 atoms): 626 s on 16 vCPUs (AMD EPYC).", "a search for a step's saddles with the learned potential PET-MAD (113 atoms): 3,018 s on 16 vCPUs (AMD EPYC).", "rev-vdW-DF2 search for a saddle and its ends in our DFT code, with the learned potential PET-MAD choosing the steps, 2 runs (113 atoms): 988 to 1,703 s each on 16 vCPUs (AMD EPYC, Intel Xeon).", "rev-vdW-DF2 relaxation of a slab in our DFT code (108 atoms): 33 s on 16 vCPUs (AMD EPYC).", "rev-vdW-DF2 single point on a slab in our DFT code, with a search for lower electronic states, 3 runs (108 to 113 atoms): 26 to 386 s each on 16 vCPUs (AMD EPYC).", "r²SCAN+rVV10 single point on a slab in our DFT code, with a search for lower electronic states, 2 runs (108 to 113 atoms): 154 to 269 s each on 16 vCPUs (AMD EPYC).", "optB88-vdW single point on a slab in our DFT code, with a search for lower electronic states, 2 runs (108 to 113 atoms): 47 to 90 s each on 16 vCPUs (AMD EPYC, Intel Xeon).", "RPBE single point on a slab in our DFT code, with a search for lower electronic states, 2 runs (108 to 113 atoms): 34 to 53 s each on 16 vCPUs (AMD EPYC).", "searches for saddles and their ends with a learned potential, and not DFT (113 atoms): 15 s on one shared H100.", "rev-vdW-DF2 force constants of an adsorbate by finite differences in our DFT code (113 atoms): 483 s on 16 vCPUs (AMD EPYC)."]}